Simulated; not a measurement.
{"formula": "BaAl2Te4", "space_group": "I4/m", "property": "effective masses", "method": {"name": "r²SCAN+rVV10 without spin–orbit coupling or phonons, as the bare bands' conductivity masses, averaged over each edge's carriers at 300 K", "program": "The DFT code and BoltzTraP2 26.3.1", "known_error": "In our tests against HSE06 with spin–orbit coupling, r²SCAN's mean masses were 8% off for the electrons of 12 semiconductors and 13% off for the holes of nine, which were mostly too light."}, "notes": ["A carrier's mass is the harmonic mean over directions.", "The distance to the next band is the least at one k-point, among the states within 0.1 eV of the edge.", "Spin–orbit coupling on its heavy atoms can change the masses markedly.", "Coordinates of k are in the reciprocal axes of the conventional cell.", "The remaining notes are on the crystal's structure and ground state.", "The crystal lies 70 meV per atom above another structure of this formula, a measured one (COD 1536649) in space group P4/nbm.", "The gap in r²SCAN+rVV10 is typically 20 to 30% too narrow, by our tests.", "With spin–orbit coupling a gap in r²SCAN+rVV10 is usually too narrow, so it needn't be nearer the real one than the gap without."], "structure": {"cell": {"a": 8.665, "c": 6.443}, "sites": [["Ba", "2a", 0, 0, 0], ["Al", "4d", 0, 0.5, 0.25], ["Te", "8h", 0.1951, 0.3609, 0]], "relaxed_in": "r²SCAN+rVV10", "starting_structure": "a calculated one from the Alexandria database"}, "values": {"electron_mass_mₑ": 0.6, "electron_masses_by_direction_mₑ": {"in the ab plane": 0.86, "along c": 0.38}, "electron_density_of_states_mass_mₑ": 0.65, "effective_density_of_conduction_states_at_300_K_per_cm3": 1.3e+19, "conduction_bottom_at": "zone-boundary point k = (1, 0, 0)", "distance_to_the_next_conduction_band_eV": 0.72, "hole_mass_mₑ": 0.83, "hole_masses_by_direction_mₑ": {"in the ab plane": 1.0, "along c": 0.6}, "hole_density_of_states_mass_mₑ": 1.5, "effective_density_of_valence_states_at_300_K_per_cm3": 4.5e+19, "valence_top_at": "Γ", "distance_to_the_next_valence_band_eV": 0.06}, "ground_state": {"method": "r²SCAN+rVV10", "program": "dft", "energy_above_hull_meV_per_atom": 70, "magnetic_order": "none"}, "run_times": {"this_property": ["r²SCAN+rVV10 single point with band energies (7 atoms, 45 k-points, bands at 42 k-points): 12 s on 4 vCPUs (AMD EPYC).", "r²SCAN+rVV10 single point with band energies, 5 runs (7 atoms, 45 k-points): from 6 s (bands at 263 k-points) to 13 s (bands at 320 k-points) on 16 vCPUs, summing to 42 s.", "BoltzTraP2, band interpolation and Boltzmann transport (7 atoms, 5 bands, 685 irreducible k-points): 18 s on 4 vCPUs (Intel Xeon).", "Together these used 13 vCPU-minutes."]}}